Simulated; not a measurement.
{"formula": "ScHfAu", "space_group": "C2/m", "property": "Mössbauer parameters", "of": {"nucleus": "197Au"}, "method": {"name": "r²SCAN", "program": "dft", "known_error": "Those of linear gold(I) were 11 to 38% too small, and those of square-planar gold(III) up to 1.9 mm/s off, most of all where the measured one is near zero."}, "notes": ["Spin–orbit coupling is left out, which can move the gradients at and beside Hf and Au. In our tests it moved some heavy elements' by next to nothing, and Bi's in Bi₂Se₃ by over half.", "Where the asymmetry is near 1, the signs and Vzz's axis say little.", "The line was fitted to shifts from −1.47 to +2.45 mm/s, so one outside that range may be further off."], "structure": {"cell": {"a": 15.098, "b": 3.342, "c": 4.912, "beta": 90.51}, "sites": [["Sc", "4i", 0.0837, 0, 0.2262], ["Hf", "4i", 0.2285, 0, 0.7475], ["Au", "4i", 0.4204, 0, 0.2972]], "relaxed_in": "r²SCAN", "starting_structure": "a calculated one from the Alexandria database"}, "values": {"sites": {"Au": {"isomer_shift_mm_per_s": null, "quadrupole_splitting_mm_per_s": 0.86, "Vzz_1e21_V_per_m2": 7.16, "asymmetry": 0.94, "Vzz_axis": "along b"}}}, "ground_state": {"method": "r²SCAN", "program": "dft", "energy_above_hull_meV_per_atom": 100, "magnetic_order": "none"}, "notes_on_the_results": {"notes": ["The parameters are for atoms at rest. Velocities are for the γ ray of 77.3 keV. The splitting has the sign of eQVzz, for the ground level's tabulated quadrupole moment Q of +547 mb (Stone, IAEA, INDC(NDS)-0833, 2021).", "At Au the isomer shift comes out as +5.77 mm/s.", "By Löwdin's projections in the DFT code, Au's d orbitals hold 9.56 electrons, and dxy + dx²−y² − (dxz + dyz)/2 − dz² is −0.01, with z along the axis of Vzz. These counts move charge from anions to cations, so they compare only between sites with like neighbours, and to about 0.03 electron. A positive imbalance makes Vzz more positive, but uneven p orbitals, which aren't counted, often outweigh it.", "The isomer shift is against a source in Pt, from the density at the nucleus by a straight line that is fitted to the measured shifts of 12 sites. It misses those by nearly a fifth of their range, so the shift isn't given as a value."]}, "run_times": {"this_property": ["r²SCAN single point with electric field gradients (6 atoms, 3,240 k-points): 2.3 min on 16 vCPUs (Intel Xeon).", "r²SCAN single point with electric field gradients on a coarser k-mesh as a check (6 atoms, 1,620 k-points): 77 s on 4 vCPUs (Intel Xeon).", "r²SCAN single point (6 atoms, 750 k-points): 80 s on 4 vCPUs (Intel Xeon).", "Together these used 47 vCPU-minutes."]}}